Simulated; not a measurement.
{"formula": "Re2PCl13", "space_group": "P2_1/m", "property": "Bader charges", "method": {"name": "r²SCAN+rVV10, with Bader's analysis of the density", "program": "our DFT code", "known_error": "In our tests on over 100 crystals, our DFT code's and VASP's mean charges of an element differed by 0.01 e in the median, and by about 0.3 e at most, in perchlorates, where our DFT code's match a calculation with all the electrons."}, "notes": ["Sites are numbered by element in the order of the structure's list, and are given only where an element's atoms differ by 0.05 e or more.", "A Bader charge is not an oxidation state: in a salt it's usually smaller, and in an alloy it also counts how the atoms share the space.", "Our own script averages the atoms' charges, and gives any maximum of the density on a bond between two like atoms of a non-metal or metalloid to those atoms.", "The values leave out spin–orbit coupling.", "The remaining notes are on the crystal's structure and ground state.", "Without a U, the gap in r²SCAN+rVV10 of a compound with moments on an open d shell can be several times too narrow.", "With spin–orbit coupling a gap in r²SCAN+rVV10 is usually too narrow, so it needn't be nearer the real one than the gap without.", "The magnetic orders were compared without spin–orbit coupling, which is strong on Re, and can change which is lowest.", "r²SCAN+rVV10 can choose the wrong magnetic order, or give one to a crystal that really has none."], "values": {"mean_charges_e": {"Re": 1.73, "P": 2.97, "Cl": -0.5}, "charges_of_unlike_sites_e": {"Cl1": -0.51, "Cl2": -0.47, "Cl3": -0.53, "Cl4": -0.53, "Cl5": -0.48, "Cl6": -0.46, "Cl7": -0.53, "Cl8": -0.49, "Cl9": -0.47}, "mean_basin_volumes_Å3": {"Re": 12.8, "P": 5.9, "Cl": 28.8}}, "structure": {"cell": {"a": 8.596, "b": 10.427, "c": 9.301, "beta": 99.82}, "sites": [["Re", "2e", 0.1713, 0.25, 0.095], ["Re", "2e", 0.3255, 0.25, 0.8653], ["P", "2e", 0.7431, 0.25, 0.5084], ["Cl", "2e", 0.1958, 0.25, 0.6248], ["Cl", "2e", 0.4579, 0.25, 0.1157], ["Cl", "2e", 0.5136, 0.25, 0.4786], ["Cl", "2e", 0.8227, 0.25, 0.7165], ["Cl", "2e", 0.8998, 0.25, 0.0699], ["Cl", "4f", 0.1473, 0.0806, 0.9145], ["Cl", "4f", 0.1846, 0.5976, 0.5833], ["Cl", "4f", 0.1937, 0.0934, 0.2719], ["Cl", "4f", 0.4944, 0.0915, 0.818]], "relaxed_in": "r²SCAN+rVV10", "starting_structure": "a measured one from the Crystallography Open Database"}, "ground_state": {"method": "r²SCAN+rVV10", "program": "our DFT code", "energy_above_hull_meV_per_atom": 0, "magnetic_order": "antiferromagnetic"}, "run_times": {"this_property": ["Our DFT code, r²SCAN+rVV10 single point with Bader charges (32 atoms, 48 k-points, spin-polarised): 3.5 min on 16 vCPUs (Intel Xeon)."]}}